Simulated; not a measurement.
{"formula": "ScPt9Sb2", "space_group": "P4/mmm", "property": "Mössbauer parameters", "of": {"nucleus": "121Sb"}, "method": {"name": "r²SCAN", "program": "dft", "known_error": "In our tests its isomer shifts missed 16 measured ones by 0.5 mm/s on average, and its quadrupole couplings missed 83 measured ones of various elements, three of them Sb's, by 10% in the median."}, "notes": ["The parameters are for atoms at rest. Velocities are for the γ ray of 37.13 keV. The coupling is eQVzz, for the ground level's tabulated quadrupole moment Q of −543 mb (Stone, IAEA, INDC(NDS)-0833, 2021).", "The isomer shift is against InSb, from the density at the nucleus by a straight line that is fitted to the measured shifts of 16 sites. In our tests that line put InSb itself at +0.47 mm/s, and not at zero. How well it ranks similar crystals hasn't been tested.", "Spin–orbit coupling is left out, which can move the gradients at and beside Pt and Sb. In our tests it moved some heavy elements' by next to nothing, and Bi's in Bi₂Se₃ by over half."], "structure": {"cell": {"a": 4.019, "c": 12.142}, "sites": [["Sc", "1a", 0, 0, 0], ["Pt", "1c", 0.5, 0.5, 0], ["Pt", "2e", 0, 0.5, 0.5], ["Pt", "2h", 0.5, 0.5, 0.3347], ["Pt", "4i", 0, 0.5, 0.163], ["Sb", "2g", 0, 0, 0.3275]], "relaxed_in": "r²SCAN", "starting_structure": "a calculated one from the Alexandria database"}, "values": {"sites": {"Sb": {"isomer_shift_mm_per_s": 0.78, "quadrupole_coupling_mm_per_s": -1.08, "Vzz_1e21_V_per_m2": 2.47, "asymmetry": 0, "Vzz_axis": "along c"}}}, "ground_state": {"method": "r²SCAN", "program": "dft", "energy_above_hull_meV_per_atom": 93, "magnetic_order": "none"}, "notes_on_the_results": {"notes": ["By Löwdin's projections, Sb's valence shell holds 1.67 s and 3.10 p electrons, of which the p orbital along the axis of Vzz holds 1.02 electrons, and the two across it 1.04 each on average. These counts move charge from anions to cations, so they compare only between sites with like neighbours, and to about 0.03 electron. In our tests an imbalance of under 0.2 electron followed the gradient poorly. In a few test crystals an s electron was worth about −19 mm/s of shift, and a p electron +1."]}, "run_times": {"this_property": ["r²SCAN single point with electric field gradients (12 atoms, 968 k-points): 10 s on 16 vCPUs (Intel Xeon).", "r²SCAN single point with electric field gradients (12 atoms, 432 k-points): 35 s on 4 vCPUs (Intel Xeon).", "r²SCAN single point (12 atoms, 432 k-points): 60 s on 4 vCPUs (Intel Xeon).", "Together these used 9.0 vCPU-minutes."]}}